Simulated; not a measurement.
{"formula": "SrWO4", "space_group": "I4_1/a", "property": "point defect", "of": {"defect": "interstitial O"}, "method": {"name": "r²SCAN supercell at one k-point, searched from several starting structures in PBEsol, corrected for its size, and set against HSE06's band edges", "program": "VASP 6.6.1, with our DFT code for the band edges and the permittivity, and pydefect 0.10.1 for the correction", "known_error": "This sort of defect wasn't checked systematically, but donors' levels deeper than 0.1 eV were 0.4 eV from measured ones on average, and anion vacancies' 0.6 eV; formation energies were 0.5 eV off for Schottky and Frenkel pairs, nearly all in halides, and a like calculation of neutral oxygen vacancies was 0.8 eV off."}, "notes": ["Charges from +2 to −2 were calculated, in a supercell of 60 atoms whose images lie 10.5 Å apart. There, at one k-point, VASP relaxed 17 defect structures with PBEsol, and then, with r²SCAN, the best at each charge that the defect held. A relaxation stops, often at its first step in the second functional, once it is predicted to gain under 4 meV more in the first or 8 meV in the second, and that gain is counted. One that runs out of steps may have up to 50 meV left. The size correction (after Kumagai and Oba) uses a static permittivity of 7.6 to 9.2 by axis.", "The remaining notes are on the crystal's structure and ground state.", "In a wide-gap oxide of Ti, V, Nb, Ta, Mo or W, the gap in r²SCAN is typically 0 to 15% below the measured edge of absorption, by our tests."], "caution": "Some of these results are doubtful; see the notes after them.", "structure": {"origin_choice": 2, "cell": {"a": 5.431, "c": 11.936}, "sites": [["Sr", "4a", 0, 0.25, 0.125], ["W", "4b", 0, 0.25, 0.625], ["O", "16f", 0.1411, 0.015, 0.7076]], "relaxed_in": "r²SCAN", "starting_structure": "a calculated one from the Materials Project"}, "values": {"host_band_gap_eV": 6.05, "stable_charges": [2, 1, 0, -1, -2], "transition_levels": [{"charges": "+2/+1", "above_valence_band_eV": 0.05, "below_conduction_band_eV": 6.0}, {"charges": "+1/0", "above_valence_band_eV": 1.07, "below_conduction_band_eV": 4.97}, {"charges": "0/-1", "above_valence_band_eV": 3.0, "below_conduction_band_eV": 3.05}, {"charges": "-1/-2", "above_valence_band_eV": 3.36, "below_conduction_band_eV": 2.69}], "formation_energy_with_fermi_level_at_valence_band_top_eV": {"+2": 1.34, "+1": 1.39, "0": 2.46, "-1": 5.46, "-2": 8.82}, "formation_energy_with_fermi_level_in_mid_gap_eV": 2.44, "growth_for_these_energies": {"favours_the_defect": "most", "chemical_potentials_from_elements_at_0_K_eV": {"O": -1.1}, "in_equilibrium_with": ["O₂ gas at 1000 K and 1 bar"]}, "opposite_growth": {"chemical_potentials_from_elements_at_0_K_eV": {"O": -3.65}, "in_equilibrium_with": ["elemental W", "solid Sr₇W₄O₁₉ from the Materials Project"], "adds_to_formation_energy_eV": 2.55}, "unpaired_electrons": {"+2": 0, "+1": 1, "0": 0, "-1": 1, "-2": 0}, "capture_of_a_carrier": {"charge_before": 0, "captures": "electron", "zero_phonon_line_eV": 3.05, "relaxation_energy_eV": 2.87, "mean_phonon_energy_meV": 43, "huang_rhys_factor": 66.8, "classical_barrier_to_nonradiative_capture_eV": 0.0, "emission_peak_if_radiative_eV": null, "emission_width_at_300_K_eV": null}}, "ground_state": {"method": "r²SCAN", "program": "our DFT code", "energy_above_hull_meV_per_atom": 0, "magnetic_order": "none"}, "notes_on_the_results": {"notes": ["Aligned by the mean electrostatic potential, HSE06's valence-band top lies 0.72 eV below r²SCAN's, and its conduction-band bottom 0.44 eV above r²SCAN's, whose gap is 4.89 eV with the supercell's settings. These values leave out spin–orbit coupling, which narrows the ground state's gap by 0.05 eV. Unless it is said below, a deep level stays put while those edges move, so its depth changes by that edge's shift.", "At a charge of −2, it has 2 W at 2.00 to 2.09 Å and 1 Sr at 2.59 Å, and 3 O atoms have moved 0.6 to 0.7 Å away from it. At a charge of −1, with one unpaired electron and 84% of the atoms' spin on two O, it has 2 W at 1.98 to 2.19 Å, 1 O at 2.09 Å and 1 Sr at 2.56 Å, and one O atom has moved 0.8 Å away from it. At a charge of 0, it has 1 O at 1.53 Å. At a charge of +1, with one unpaired electron and 81% of the atoms' spin on two O, it has 1 O at 1.36 Å, and one O atom has moved 0.7 Å away from it. At a charge of +2, it has 1 O at 1.34 Å.", "At a charge of 0 the defect can capture an electron from the conduction-band bottom, which frees 3.05 eV. The atoms then move, by 4.1 amu^½ Å in mass-weighted distance, and give 2.87 eV to phonons, so the emission peaks at 0.18 eV. Of that relaxation, 0.21 eV is the correction for the cell's size, mostly for the ions' polarisation beyond it. The motion and its forces are only those within the cell. By the forces that set off that motion, the phonons' mean energy is 43 meV, and so the Huang–Rhys factor is 67. That makes the band 0.83 eV wide at half its height in the cold, and 1.00 eV at 300 K. The two states' parabolas cross 0.00 eV up, which is the classical barrier to capture without light. Any error in HSE06's gap passes into these energies. Stiff modes rule the phonons' mean energy, so the Huang–Rhys factor is a lower bound. The electron is taken from its band's edge, though by this method it first traps itself in this crystal, by 0.86 eV, which would lower the zero-phonon line by as much. By these energies so much of what the capture frees goes to phonons that it would hardly give light, so its peak and width are only for information. In our tests in GaN, this method's emission peaks were 0.15 to 0.9 eV too low.", "So near the valence-band top, and at so high a charge, (+2/+1) may not lie in the gap at all, given the error of the correction for the cell's size.", "O₂ is taken as no richer than at 1000 K and 1 bar, and all else is at 0 K. With the Fermi level less than 1.64 eV below the conduction-band bottom its energy is below zero, so it would form until it had pushed the Fermi level back.", "The level (+2/+1) lies inside r²SCAN's own valence band, and would leave the gap if it moved with that edge to HSE06's. The level (+2/+1) lies so near the valence-band top that the charge +2 may not be stable. By this method, the last hole at a charge of +2 is bound hardly more deeply, if at all, than one that traps itself in the perfect crystal, which gains 0.54 eV with its self-interaction avoided. So it may belong or pass to the host, and that charge may not be stable. Each charge's spin was chosen in PBEsol, at a k-point that splits degenerate levels, so a higher one may be the true one. Only a few of its possible places were calculated, so a lower one may have been missed. Only the nearest neighbours are listed, so longer bonds may be left out. In such a compound of W, HSE06's gap may be too wide as well as too narrow, and the levels' depths err with it. The edges' error also passes into the formation energies of charged states, and of those with a shallow or localised carrier."]}, "run_times": {"this_property": ["Our DFT code, r²SCAN single point (12 atoms, 75 k-points): 4 s on 4 vCPUs (AMD EPYC).", "Our DFT code, HSE06 single point with band energies (12 atoms, 32 k-points, bands at 1 k-point): 25 s on 16 vCPUs (AMD EPYC).", "Our DFT code, r²SCAN single point with band energies (12 atoms, 128 k-points, bands at 4 k-points): 10 s on 4 vCPUs (Intel Xeon).", "Our DFT code, r²SCAN DFPT Γ-point phonons, permittivity and Born charges with their ground state (12 atoms, 75 k-points): 3.2 min on 16 vCPUs (AMD EPYC).", "pydefect, finite-size charge corrections, 18 runs: 2 to 3 s each on 4 vCPUs (AMD EPYC), summing to 38 s.", "Its runs, timed or not, include those on the perfect crystal, and any on an element, but not those behind its hull of competing phases."]}}